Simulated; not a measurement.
{"formula": "HgCdS2", "space_group": "Pna2_1", "property": "surface energy and band edges", "of": {"face": "(0 1 0)", "termination": "HgCdS2, with HgCdS2 at 2.08 Å beneath it as cut"}, "method": {"name": "r²SCAN+rVV10 on a slab, with HSE06 for the band edges that are marked so", "program": "dft", "known_error": "In our tests on ten faces, ionisation energies were on average 0.4 eV off in HSE06 and 0.8 in r²SCAN, and up to 1.1 and 1.7 too low (MgO), and seven faces' affinities 0.3 and 0.4 eV off on average, and up to 0.9 and 1.2; the surface energy is untested."}, "notes": ["The cut breaks 4.1 Cd–S (2.53 Å) and 4.1 Hg–S (2.55 Å) bonds per nm², for the two new faces together.", "The slab is bare and stoichiometric. A learned potential (PET-OMat) chose its cut and starting positions, from which r²SCAN+rVV10 relaxed it, with its middle held. A reconstruction may have been missed.", "The values leave out spin–orbit coupling.", "The remaining notes are on the crystal's structure and ground state.", "Without spin–orbit coupling, a narrow gap in r²SCAN+rVV10 of a compound of Sb, Te, Hg or Tl can be too wide as well as too narrow."], "structure": {"cell": {"a": 7.2, "b": 8.304, "c": 6.777}, "sites": [["Hg", "4a", 0.0834, 0.1245, 0], ["Cd", "4a", 0.0838, 0.6245, 0.0002], ["S", "4a", 0.0821, 0.6237, 0.6261], ["S", "4a", 0.0844, 0.1269, 0.6224]], "relaxed_in": "r²SCAN+rVV10", "starting_structure": "a calculated one from the Alexandria database", "slab": {"atoms": 48, "thickness_A": 24.9, "surface_cell": {"a": 6.78, "b": 7.2, "gamma": 90.0}}}, "values": {"surface_energy_J_per_m2": 0.43, "ionisation_energy_eV": 5.85, "electron_affinity_eV": 5.16, "ionisation_energy_hse06_eV": 6.21, "electron_affinity_hse06_eV": 4.89, "gap_at_face_eV": 0.7, "tensile_surface_stress_averaged_over_directions_N_per_m": 0.2, "outer_atoms_move_out_from_slab_middle_A": {"S": 0.12, "Cd": -0.59, "Hg": -0.24}}, "ground_state": {"method": "r²SCAN+rVV10", "program": "dft", "energy_above_hull_meV_per_atom": 25, "magnetic_order": "none"}, "notes_on_the_results": {"notes": ["Another cut of this face gives 0.43 J/m²."]}, "run_times": {"this_property": ["The learned potential PET-OMat, first guess at the structure, which DFT may not use (16 atoms): 8 s on 4 vCPUs (AMD EPYC).", "The learned potential PET-OMat, screening and relaxations of candidate slabs, 3 runs (at most 128 atoms): from 35 s (1 face) to 4.2 min (13 faces) on 16 vCPUs (Intel Xeon), summing to 5.7 min.", "r²SCAN+rVV10 relaxation in a fixed cell, 10 runs (cell with vacuum): from 35 s (32 atoms, 12 k-points, 6 steps) to 96 s (48 atoms, 12 k-points, 7 steps) on 16 vCPUs (AMD EPYC), summing to 10 min.", "r²SCAN+rVV10 single point, 20 runs: from 10 s (16 atoms, 100 k-points) to 57 s (48 atoms, 15 k-points, cell with vacuum) on 16 vCPUs, summing to 10 min.", "r²SCAN+rVV10 single point with band energies, 5 runs (48 atoms, cell with vacuum): from 79 s (20 k-points, bands at 16 k-points) to 2.5 min (15 k-points, bands at 17 k-points) on 16 vCPUs (AMD EPYC), summing to 8.2 min.", "r²SCAN+rVV10 single point with band energies (16 atoms, 54 k-points, bands at 1 k-point): 23 s on 4 vCPUs (AMD EPYC).", "HSE06 single point (16 atoms, 54 k-points): 25 s on 32 vCPUs (AMD EPYC).", "HSE06 single point, 5 runs (32 atoms, cell with vacuum): from 76 s to 2.2 min (both of those: 6 k-points) on 16 vCPUs, summing to 9.5 min.", "Together these used 12 vCPU-hours.", "These runs were for 5 cuts of its faces together."]}}